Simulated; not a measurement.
{"formula": "CsOH·2H2O", "space_group": "Pca2_1", "property": "band gap under pressure", "method": {"name": "r²SCAN, from cells of slightly less and more volume with the shape and atoms relaxed, at 0 K", "program": "dft", "known_error": "In our tests of r²SCAN on nine mostly stiff crystals without moments, the gap's dE/d ln V was on average 1.0 eV from the measured one and its dE/dP 7 meV per GPa, though a soft crystal's error per GPa can be many times that."}, "notes": ["The remaining notes are on the crystal's structure and ground state.", "The gap in r²SCAN is typically 20 to 30% too narrow, by our tests."], "values": {"gap_slope_with_pressure_meV_per_GPa": 233, "gap_slope_with_log_volume_eV": -5.05, "least_direct_gap_slope_with_log_volume_eV": -5.08, "hydrostatic_bulk_modulus_GPa": 21.6}, "structure": {"cell": {"a": 13.205, "b": 6.745, "c": 9.038}, "sites": [["Cs", "4a", 0.0797, 0.0623, 0], ["Cs", "4a", 0.154, 0.4028, 0.3882], ["O", "4a", 0.0093, 0.3114, 0.6728], ["O", "4a", 0.0597, 0.6843, 0.7395], ["O", "4a", 0.1255, 0.5251, 0.0047], ["O", "4a", 0.1448, 0.8955, 0.3614], ["O", "4a", 0.197, 0.1921, 0.6934], ["O", "4a", 0.2287, 0.8069, 0.6252], ["H", "4a", 0.0341, 0.7507, 0.2454], ["H", "4a", 0.0439, 0.5447, 0.7108], ["H", "4a", 0.0719, 0.5864, 0.0708], ["H", "4a", 0.108, 0.5795, 0.9071], ["H", "4a", 0.1267, 0.7213, 0.692], ["H", "4a", 0.1232, 0.2265, 0.686], ["H", "4a", 0.1777, 0.8663, 0.4588], ["H", "4a", 0.1962, 0.8669, 0.2844], ["H", "4a", 0.2051, 0.0529, 0.6644], ["H", "4a", 0.2246, 0.707, 0.0889]], "relaxed_in": "r²SCAN", "starting_structure": "a measured one from the Crystallography Open Database"}, "ground_state": {"method": "r²SCAN", "program": "dft", "energy_above_hull_meV_per_atom": 0, "band_gap_eV": 5.36, "magnetic_order": "none"}, "notes_on_the_results": {"notes": ["With 2% less and more volume (steps of 0.02 in ln V), and the shape and atoms relaxed, the pressure changes by +0.46 and −0.41 GPa, which is a bulk modulus of 21.6 GPa. Each 1% of volume changes a by 0.17%, b by 0.42% and c by 0.41%.", "The r²SCAN gap changes by +103 meV when squeezed and by −99 meV when stretched, so dE/d ln V is −5.05 eV and dE/dP is 233.5 meV per GPa.", "The least direct gap changes by +103 meV when squeezed and by −100 meV when stretched, so its dE/d ln V is −5.08 eV and its dE/dP is 235.1 meV per GPa."]}, "run_times": {"this_property": ["r²SCAN relaxation in a fixed cell, 6 runs (72 atoms, 48 k-points): from 46 s (3 steps) to 77 s (6 steps) on 16 vCPUs (AMD EPYC), summing to 6.1 min.", "r²SCAN single point with band energies, 3 runs (72 atoms, 12 k-points, bands at 34 k-points): 39 to 44 s each on 16 vCPUs (AMD EPYC), summing to 2.1 min.", "Together these used 2.2 vCPU-hours."]}}